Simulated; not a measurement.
{"formula": "ZnAu2F8", "space_group": "P2_1/c", "property": "point defect", "of": {"defect": "Li on Zn's site"}, "method": {"name": "DD-RSH-CAM supercell at one k-point, with the atoms held where r²SCAN left them after a search in PBEsol, and corrected for its size", "program": "VASP 6.6.1, with our DFT code for the band gap and the permittivities, and pydefect 0.10.1 for the correction", "known_error": "Four deep acceptors' levels were 0.4 to 1.2 eV deeper than measured."}, "notes": ["Charges from +1 to −1 were calculated, in a supercell of 88 atoms whose images lie 11.0 Å apart. There, at one mean-value k-point, away from Γ, VASP relaxed eight defect structures with PBEsol, and then, with r²SCAN, the best at each charge that the defect held. A relaxation stops, often at its first step in the second functional, once it is predicted to gain under 4 meV more in the first or 8 meV in the second, and that gain is counted. One that runs out of steps may have up to 50 meV left. The size correction (after Kumagai and Oba) uses a static permittivity of 4.1 to 6.7 by axis.", "Only the nearest neighbours are listed, so longer bonds may be left out.", "The remaining notes are on the crystal's structure and ground state.", "In our tests on compounds of Rh, Ir, Pd, Pt or Au with oxygen or a halogen, the gap in r²SCAN was typically 30 to 50% narrower than HSE06's, which may itself be too wide."], "caution": "Some of these results are doubtful; see the notes after them.", "structure": {"cell": {"a": 5.517, "b": 5.509, "c": 10.777, "beta": 109.73}, "sites": [["Zn", "2a", 0, 0, 0], ["Au", "4e", 0.3673, 0.2057, 0.3367], ["F", "4e", 0.0674, 0.1004, 0.1914], ["F", "4e", 0.1657, 0.2052, 0.4561], ["F", "4e", 0.329, 0.6902, 0.5199], ["F", "4e", 0.4357, 0.7006, 0.2783]], "relaxed_in": "r²SCAN", "starting_structure": "a measured one from the Crystallography Open Database"}, "values": {"host_band_gap_eV": 7.12, "stable_charges": [0, -1], "further_charges_may_be_stable": true, "transition_levels": [{"charges": "0/-1", "above_valence_band_eV": 2.07, "below_conduction_band_eV": 5.04}]}, "ground_state": {"method": "r²SCAN", "program": "our DFT code", "energy_above_hull_meV_per_atom": 0, "magnetic_order": "none"}, "notes_on_the_results": {"notes": ["VASP then ran DD-RSH-CAM on three of the defect's structures and on the perfect cell, with the atoms held. Those are the states that were stable in r²SCAN or might become so, and the hybrid hasn't tested any other charge. The valence-band top is the perfect cell's highest level, moved by r²SCAN's step from its k-point to the true top, and the gap of 7.1 eV is DD-RSH-CAM's by our DFT code. These values leave out spin–orbit coupling, which narrows the ground state's gap by 0.09 eV. DD-RSH-CAM's share of exact exchange falls from 100% at short range to 35% at long range, which is the inverse of the crystal's electronic permittivity, and is half way between at 0.4 Å. Where a band edge is made of d levels whose shell isn't full, DD-RSH-CAM's gap can be far too wide: by 1 to 3 eV in the monoxides from MnO to NiO (Liu et al., 2020, J. Phys.: Condens. Matter 32, 015502). In our tests it is 0.7 eV too wide in TiO₂, whose shell is empty, and in LiCoO₂, whose cobalt has no moment, it is 6.5 eV where HSE06 gives 4.2.", "As the Fermi level rises through the gap, the defect's charge goes from 0 to −1. (0/−1) lies 2.07 eV above the valence-band top and 5.04 eV below the conduction-band bottom. No positive state was found to be stable in the gap (but no starting structure put a second hole into the first one's distortion).", "Counting from the valence-band top, the study from r²SCAN's energies, in HSE06's gap of 3.9 eV, has (0/−1) at 1.49 eV. That puts (0/−1) 2.43 eV below HSE06's conduction-band bottom. That study's energy at a charge of 0 isn't plain r²SCAN's, whose self-interaction tends to spread a carrier. The trapped hole's energy is taken from its orbital, as calculated in the same structure without that carrier.", "At a charge of −1, it has 6 F at 2.02 to 2.09 Å, where Zn had 6 F at 2.00 to 2.04 Å. At a charge of 0, with one unpaired electron and 74% of the atoms' spin on one F, it has 5 F at 1.86 to 2.09 Å, where Zn had 6 F at 2.00 to 2.04 Å (of which 1 F is now 2.46 Å away), and lies 0.3 Å off the site.", "At a charge of 0, DD-RSH-CAM leaves a force of 2.5 eV/Å, net of any in the perfect cell, on an atom, so that state might gain up to some tenths of an eV by relaxing. With self-interaction taken out, the study in r²SCAN traps a hole 1.49 eV from the valence-band top, at a charge of 0. Methods can differ by half an eV or more on such a carrier, even on one structure.", "The remaining notes are on the crystal's structure and ground state.", "Learned potentials relaxed some other structures of this formula and put them higher, and DFT didn't calculate them, so one may still be lower."]}, "run_times": {"this_property": ["Our DFT code, r²SCAN DFPT permittivity and Born charges with their ground state (22 atoms, 48 k-points, further k-points of its own for the field's response): 40 s on 16 vCPUs (AMD EPYC).", "Our DFT code, RPA@r²SCAN dielectric matrix at one q-point with its ground state (22 atoms, 2 k-points, 1,286 empty bands, 150 eV screening cutoff): 33 s on 16 vCPUs (AMD EPYC).", "Our DFT code, DD-RSH-CAM single point (22 atoms, 32 k-points): 1.8 min on 16 vCPUs (AMD EPYC).", "Our DFT code, DD-RSH-CAM's screened stand-in single point with band energies (22 atoms, 32 k-points, bands at 1 k-point): 2.1 min on 16 vCPUs (AMD EPYC).", "Our DFT code, r²SCAN single point (22 atoms, 36 k-points): 16 s on 4 vCPUs (AMD EPYC).", "Our DFT code, HSE06 single point with band energies (22 atoms, 32 k-points, bands at 1 k-point): 2.0 min on 16 vCPUs (AMD EPYC).", "Our DFT code, r²SCAN single point with band energies (22 atoms, 72 k-points, bands at 4 k-points): 27 s on 4 vCPUs (AMD EPYC).", "Our DFT code, r²SCAN DFPT Γ-point phonons, permittivity and Born charges with their ground state (22 atoms, 48 k-points, further k-points of its own for the field's response): 1.8 min on 16 vCPUs (AMD EPYC).", "pydefect, finite-size charge corrections, 16 runs: 2 to 4 s each on 4 vCPUs, summing to 48 s.", "Its runs, timed or not, include those on the perfect crystal, and the semilocal search for the defect's structures."]}}